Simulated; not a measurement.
{"formula": "MgAl2O4", "space_group": "Fd-3m", "property": "the optical frequencies, with the atoms that move in each", "method": {"name": "lattice dynamics at Γ, starting from the crystal as relaxed in HSE06", "program": "our DFT code", "run_in": "HSE06", "as_run": ["Our DFT code calculated the vibrations at Γ by perturbation theory in HSE06, for the relaxed crystal."], "in_general": "The harmonic frequencies at the zone centre of the primitive cell are calculated in the ground state's own method and magnetic order, for a metal or an insulator. They leave out the longitudinal shift, anharmonicity and the rest of the zone, so they can't show that a crystal is stable. Against 15 or more crystals' measurements, r²SCAN's and HSE06's highest frequency was typically 2 or 3% off, more if soft. Our DFT code gives the force constants, or VASP the forces on displaced atoms, from which our own scripts take them. The scripts impose the crystal's symmetry and the acoustic sum rule, and find the modes."}, "notes": ["Our DFT code calculated the vibrations at Γ by perturbation theory in HSE06, for the relaxed crystal."], "values": {"lowest_optical_vibration_at_Γ_in_cm⁻¹": 267, "highest_vibration_at_Γ_without_the_longitudinal_shift_in_cm⁻¹": 774}, "structure": {"origin_choice": 2, "cell": {"a": 8.077}, "sites": [["Mg", "8a", 0.125, 0.125, 0.125], ["Al", "16d", 0.5, 0.5, 0.5], ["O", "32e", 0.2636, 0.2636, 0.2636]], "relaxed_in": "HSE06", "starting_structure": "a measured one from the Crystallography Open Database"}, "notes_on_the_results": {"notes": ["Optical vibrations at Γ in cm⁻¹, each with the element that has the largest share of its kinetic energy: 267 (×3, 81% Al), 309 (×3, 51% Mg), 315 (×3, 71% Mg), 345 (×3, 100% O), 395 (×2, 100% Al), 408 (×2, 100% O), 459 (×3, 81% O), 476 (×3, 52% Al), 561 (×3, 76% O), 583 (×3, 44% Al), 607 (×2, 100% O), 662 (99% Al), 673 (×3, 95% O), 677 (×3, 59% O), 758 (99% O), 774 (100% O). In a polar crystal these are the transverse frequencies.", "Each element's frequency in cm⁻¹, if one of its atoms moved in every primitive cell, all in step, with the other atoms held, as a root mean square over sites and directions: Mg 401, Al 453 and O 530. The root mean square of all the frequencies at Γ, with the three acoustic ones as zero, is 492 cm⁻¹."]}, "run_times": {"this_calculation": ["Our DFT code, HSE06 DFPT Γ-point phonons with their ground state (14 atoms, 4×4×4 k-mesh): 2.5 min on 16 vCPUs (Intel Xeon)."]}}